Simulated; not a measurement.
{"material": "amorphous Ta₆₈Al₂₅Zr₇ oxide", "nominal_atomic_percent": {"Al": 7.78, "O": 68.9, "Ta": 21.15, "Zr": 2.18}, "how_its_cells_were_made": "The learned potential PET-MAD-S 1.6 cooled 6 melts of about 102 atoms (starting temperature 4200 to 4400 K) at 92 to 96 K/ps, with its pressure corrected to DFT's, to 45% of their starting temperature, and then to 300 K in a few ps. VASP, in r²SCAN+rVV10 without spin, then relaxed each glass's atoms and volume at 0 K. Springs kept the hot anions from pairing. So fast a quench leaves more disorder than a real glass has, and the composition may really crystallise or unmix.", "cell": "Number 1 of 6. One cell's values scatter about the glass's.", "atoms_in_the_cell": {"Al": 8, "O": 71, "Ta": 22, "Zr": 2}, "structure": {"method": "A learned potential's quench, last relaxed in r²SCAN+rVV10 by our DFT code.", "cubic_cell_side_angstrom": 10.956, "positions_angstrom": {"Al": [[9.11, 9.46, 7.09], [0.91, 4.56, 4.53], [6.67, 9.68, 1.68], [8.24, 7.4, 2.8], [1.69, 10.2, 5.51], [1.42, 3.37, 1.42], [1.45, 6.53, 1.13], [5.21, 7.05, 9.07]], "O": [[6.2, 10.82, 6.26], [9.35, 3.63, 4.2], [8.06, 8.47, 6.09], [0.75, 3.21, 5.68], [6.56, 3.59, 3.56], [2.59, 10.83, 10.33], [3.44, 10.37, 5.03], [4.25, 8.61, 8.88], [7.05, 3.2, 10.58], [6.05, 6.66, 7.47], [1.52, 10.69, 3.63], [1.09, 2.68, 8.34], [6.84, 7.57, 9.68], [6.08, 9.63, 3.35], [9.48, 8.43, 3.52], [9.08, 0.18, 6.45], [1.55, 9.2, 1.39], [6.34, 2.9, 6.35], [7.11, 1.28, 8.58], [3.07, 7.18, 0.81], [10.16, 9.96, 1.64], [2.77, 7.03, 5.72], [10.94, 0.43, 9.26], [4.69, 5.69, 2.63], [0.28, 0.98, 0.72], [0.37, 6.45, 10.77], [2.87, 2.02, 5.03], [4.06, 5.68, 8.44], [2.55, 2.28, 2.29], [9.23, 6.09, 8.95], [5.18, 6.06, 10.62], [10.72, 3.36, 0.69], [9.9, 8.64, 10.27], [3.72, 3.34, 7.23], [8.2, 9.68, 8.56], [9.05, 5.85, 2.72], [4.28, 3.39, 0.59], [8.39, 2.58, 2.06], [7.81, 8.33, 1.35], [0.44, 4.12, 2.85], [10.29, 1.22, 3.43], [10.44, 8.33, 7.42], [0.87, 0.68, 6.14], [5.75, 1.43, 1.27], [6.69, 4.44, 8.48], [3.6, 8.08, 3.37], [7.67, 1.51, 4.62], [8.69, 4.9, 0.45], [2.6, 5.0, 4.16], [3.02, 0.59, 7.71], [0.65, 8.83, 4.97], [8.81, 2.73, 6.51], [3.58, 10.94, 1.76], [1.38, 8.76, 9.45], [5.17, 8.91, 1.0], [2.0, 2.47, 10.77], [7.9, 5.42, 5.91], [6.91, 10.32, 10.9], [5.2, 8.14, 5.53], [0.74, 7.16, 2.61], [4.85, 1.24, 9.92], [5.04, 1.05, 3.81], [0.26, 6.01, 5.3], [2.19, 4.93, 1.1], [2.05, 9.2, 6.99], [8.78, 1.13, 10.88], [5.14, 5.37, 5.5], [9.56, 3.24, 9.24], [7.76, 0.15, 2.28], [1.1, 6.41, 7.99], [6.94, 7.04, 3.9]], "Ta": [[0.22, 8.89, 3.04], [5.25, 9.89, 4.95], [6.84, 1.4, 10.49], [7.42, 1.26, 6.77], [0.13, 2.16, 9.9], [3.9, 6.27, 4.35], [2.27, 2.14, 6.92], [5.14, 4.68, 7.39], [3.65, 1.48, 0.33], [6.65, 1.75, 3.02], [10.77, 7.17, 9.16], [7.93, 8.87, 10.2], [1.02, 7.34, 6.32], [3.51, 8.85, 1.69], [4.15, 5.23, 0.9], [8.27, 4.5, 9.65], [2.83, 9.76, 8.66], [6.91, 7.1, 5.79], [7.68, 3.75, 5.14], [9.53, 0.86, 1.73], [3.03, 0.96, 3.53], [9.52, 4.19, 2.14]], "Zr": [[10.26, 1.79, 5.35], [0.48, 10.07, 10.81]]}}, "density": {"method": "The volume that VASP's r²SCAN+rVV10 gave after the learned potential's quench.", "known_error": "It was 4% from the measured density (root mean square) in 45 oxide glasses and dense films.", "g_per_cm3": 6.96}, "thermal_conductivity": {"method": "Calculated by the harmonic theory of Allen and Feldman, in r²SCAN+rVV10 without spin, by our plane-wave PAW DFT code. That relaxed the cell's atoms again at its volume, to 0.003 eV/Å, and found its force constants by perturbation theory, at 500 eV and Γ. They were interpolated to 4×4×4 wavevectors, with the long-ranged forces of the Born charges. A mode's diffusivity sums its couplings to the others by the heat flux, and we gave that sum's delta function a Gaussian's standard deviation of 1.2 meV, which is four spacings of the lower half of the modes. The modes have Bose–Einstein statistics, and the structure is frozen at every temperature. Anharmonicity, the long free paths of sound waves, any electrons' heat and a film's interfaces are left out.", "known_error": "It usually reads low, and it failed its check on films. For about 55 bulk oxide glasses at room temperature, it gave a median 0.8 of the measured value, and 0.65 to 1.1 for eight in ten. About a quarter of those were measured as diffusivities, which we multiplied by our own heat capacities. For 19 oxide and nitride films the median was 0.8 too, but that range was 0.5 to 1.6, and it predicted the changes between one laboratory's films no better than assuming none. In–Zn and In–Ga–Zn oxides read 0.45 to 0.75, and no oxide of Hf or Zr could be checked. Other temperatures are nearly unchecked, and the cold values can be much lower still, as Si₃N₄'s was at 100 K.", "at_300_k_w_per_m_k": 0.754, "along_x_y_and_z_at_300_k_w_per_m_k": [0.712, 0.741, 0.81], "by_temperature_w_per_m_k": {"100 K": 0.374, "150 K": 0.517, "200 K": 0.621, "250 K": 0.698, "300 K": 0.754, "400 K": 0.829, "500 K": 0.873, "600 K": 0.9}}, "dielectric_response": {"method": "Perturbation theory in r²SCAN+rVV10 by our DFT code, on a shifted 2×2×2 mesh, with the ions' part from the harmonic modes at Γ. One soft mode can dominate that part in a cell.", "known_error": "These weren't themselves checked against measurements. In 356 oxide cells both constants were a median 2% above those of a method in VASP, whose static constant erred by about 25% against measured oxides. That one was 1.6 to 1.8 times too high for five of nine films with much La or Zr, and only 0.4 to 0.6 of the four highest measured constants, those of Nb₂O₅, SrTa₂O₆, LaLuO₃ and a bismuth borate.", "electronic_dielectric_constant": 4.1, "static_dielectric_constant": 17.2, "mean_born_charges_e": {"Al": 3.35, "O": -2.34, "Ta": 5.89, "Zr": 4.88}}, "run_times": ["r²SCAN+rVV10 relaxation, perturbation theory with a field and Allen–Feldman sums in our DFT code (103 atoms): 630 s on 16 vCPUs (AMD EPYC)."]}